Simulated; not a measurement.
{"formula": "ZnInGaO4", "crystal": "ordered InGaZnO4", "space_group": "R3m", "property": "how much a point defect lowers the lattice thermal conductivity", "of": {"defect": "Zr on Zn's site", "site": "3a (0, 0, -0.0004)", "charge": 2, "unpaired_electrons": 0, "guest's_distance_from_that_site_in_r²SCAN_Å": 0.03, "masses_amu": {"Zr": 91.2, "Zn": 65.4}, "1e20_per_cm3_as_percent_of_the_atoms": 0.12}, "series": ["Defects on Zn's site in ordered InGaZnO4, at a charge of +2, as scatterers of heat", "Zr on Zn's site in ordered InGaZnO4, at each charge, as a scatterer of heat", "Zr on Zn's site in different crystals, at a charge of +2, as a scatterer of heat"], "method": {"programs": "VASP 6.6.1 for the forces, phono3py 4.13 for three-phonon scattering and the Boltzmann equation, FourPhonon 1.3 for four-phonon scattering, and our own scripts for the sum over the three lowest branches, isotope scattering (by Tamura's formula), relaxations, force constants and T-matrix", "steps": ["The defect's spin and starting structure were taken from a separate search of ours in VASP, among several structures. By that search's energies in r²SCAN, set against HSE06's band edges, this is its stable charge for Fermi levels from 0 to 2.92 eV above the valence-band top, in a gap of 3.03 eV.", "It was relaxed in r²SCAN in supercells of 63 and 175 sites, and from r²SCAN's structure in HSE06 and in PBEsol in 63, each at that method's own lattice constants, in a uniform background charge. Its distances and stretching constants are given for the large supercell in r²SCAN, and for the small one in the other two.", "In each of those, force constants were calculated for the guest and its first neighbours, and for any far-moved or spin-bearing atoms and their neighbours, by moves of ±0.02 Å, with symmetry used for equivalent atoms. In r²SCAN's small supercell that was done for the nearest 15 atoms, out to about the second neighbours, and every method takes the outer ones' part from there. HSE06 and PBEsol take the change from the small supercell to the large one from r²SCAN. Further out, to about 9 Å, the change in the force constants comes from the defect's strain and the pure crystal's third-order constants.", "Each phonon's rate of scattering is the T-matrix's, which holds to all orders for one defect in an endless crystal (after Mingo and others, 2010). It's averaged over the defect's orientations, multiplied by the concentration, and added to the phonon's other rates. A rate that is given for a frequency is a weighted mean over the phonons within about 12% of it, each scaled to it as the fourth power (or within about 20% and as the square, for the pure crystal's). So near a sharp resonance it can be far from the rate at that very frequency. Mass and bonds interfere, so their separate parts don't add up to the whole. A resonance here is a frequency at which one scattering channel's phase shift rises through an odd multiple of π/2, where that channel scatters as strongly as it can. It may be sharp or very broad, and is counted only if the shift goes on by at least 0.1π before it falls back. The shifts are found with the crystal's spectrum smoothed over about 0.2% of its highest frequency, so a resonance that needs a sharper feature of that spectrum, such as a flat band's edge, isn't counted. In 200 tests on coarser grids of frequencies and wavevectors, 96% gave the same result within 3%. In the others the lowest resonance moved by up to 60%, or was found on only one grid.", "The pure crystal was relaxed in each method, at 0 K and with no thermal expansion. HSE06's was relaxed in r²SCAN with the hybrid's change in the forces and stress added, as found in a supercell of 63 atoms.", "Its harmonic force constants come from moving each atom by ±0.02 Å, in r²SCAN in a supercell of 224 atoms. HSE06's and PBEsol's are those, plus the method's own difference from r²SCAN in 63 atoms. Each supercell has one k-point, away from Γ, and a cutoff of 420 eV. The dipoles' long-range part has VASP's Born charges in PBEsol, and the electronic permittivity in r²SCAN from our DFT code. It's multiplied by 1.07 in HSE06 and 0.89 in PBEsol, as fitted to their distant force constants.", "Its third- and fourth-order constants were fitted to the forces in small, randomly shaken supercells, in r²SCAN and in PBEsol. HSE06 has no fit of its own. It takes r²SCAN's, with the third order multiplied by 0.97, the ratio of the two methods' cubic forces in one shaken supercell.", "The conductivity is the lattice's alone, with three-phonon, four-phonon and natural isotope scattering, and is a mean over directions unless one is named. Relaxation times were summed over a mesh of 4,761 wavevectors, except in the three lowest branches, which our own script summed over 6,000 distinct ones that crowd towards Γ. There the three- and four-phonon rates are interpolated, with the three-phonon ones near Γ calculated on meshes two and four times as fine. For longer waves than were calculated, both are taken to fall as the square of the frequency. What the full solution of the Boltzmann equation adds to the relaxation times' result was taken from a mesh of 729 wavevectors, and the tunnelling between branches was added."], "known_error": "This method missed our pass mark against measurements at 300 K. For 11 impurities that give few free carriers, r²SCAN's added thermal resistivity is typically off by a factor of 1.6, either way, where the mark was 1.5. The worst three are off by 2.5 to 3, and the conductivity itself typically by 22%. Of 21 pairs of their samples that differ clearly, 15 are in the right order. A twelfth impurity gave no result. No oxide is in that check. It's much worse for dopants that give free carriers. For five in Si, 3C-SiC and GaN, the measured added resistivity is typically four times r²SCAN's, and can be far more, probably because the carriers' own scattering is left out. So these values aren't those of a crystal with that many free carriers. The change in the force constants is cut off beyond the nearest atoms, in every method alike. Against r²SCAN's own forces for a frozen sound wave, on ten dopants, that put the bonds' part of the scattering off by about 10% in the middle of the acoustic band, and by a typical factor of 1.5 (2.7 at worst) at the lowest frequencies tested, either way. Against published calculations of 12 defects, r²SCAN's added resistivity is within 40% for nine. For three shallow dopants it's about two to four times smaller than theirs, which we haven't explained."}, "results": {"r²SCAN": {"mean_conductivity_at_300_K_without_free_carriers_W_per_m_K": {"pure": 24.6, "1e17 per cm³": 24.6, "1e18 per cm³": 24.6, "1e19 per cm³": 24.3, "1e20 per cm³": 21.9, "1e21 per cm³": 14.3}, "defects_per_cm3_that_lower_it_by": {"a tenth": 8.6e+19, "half": "over 1e21"}, "with_1e20_defects_per_cm3": {"fall_at_300_K_percent": 11, "added_thermal_resistivity_at_300_K_m_K_per_kW": 5.1, "conductivity_at_300_K_with_part_of_the_scattering_W_per_m_K": {"the change of mass alone": 23.9, "the change of the bonds alone": 22.2}, "other_conductivities_W_per_m_K": {"across c, at 300 K": {"pure": 27.8, "with_defects": 24.4}, "along c, at 300 K": {"pure": 18.2, "with_defects": 16.8}, "at 200 K": {"pure": 43.5, "with_defects": 36.1}, "at 400 K": {"pure": 17.2, "with_defects": 15.8}, "at 600 K": {"pure": 10.6, "with_defects": 10.1}, "with boundaries that limit free paths to 20 nm, at 300 K": {"pure": 5.76, "with_defects": 5.21}, "with boundaries that limit free paths to 100 nm, at 300 K": {"pure": 10.4, "with_defects": 9.0}, "with boundaries that limit free paths to 1000 nm, at 300 K": {"pure": 17.0, "with_defects": 14.6}}, "below_which_half_of_the_heat_is_carried_by_relaxation_times_at_300_K": {"frequency_THz": {"pure": 1.7}, "free_path_nm": {"pure": 180}}, "mean_scattering_rates_of_phonons_at_300_K_per_ns": {"0.5 THz": {"by_the_defects": 0.014, "by_their_mass_alone": 0.00085, "by_their_bonds_alone": 0.013, "in_the_pure_crystal": 1.8}, "1 THz": {"by_the_defects": 0.24, "by_their_mass_alone": 0.016, "by_their_bonds_alone": 0.2, "in_the_pure_crystal": 8.0}, "1.5 THz": {"by_the_defects": 1.7, "by_their_mass_alone": 0.11, "by_their_bonds_alone": 1.4, "in_the_pure_crystal": 21}, "2 THz": {"by_the_defects": 7.8, "by_their_mass_alone": 0.5, "by_their_bonds_alone": 6.8, "in_the_pure_crystal": 37}, "3 THz": {"by_the_defects": 46, "by_their_mass_alone": 6.8, "by_their_bonds_alone": 40, "in_the_pure_crystal": 130}, "4 THz": {"by_the_defects": 29, "by_their_mass_alone": 17, "by_their_bonds_alone": 30, "in_the_pure_crystal": 170}}}, "lowest_resonance": {"frequency_THz": 5.3}, "the_guest's_neighbours": [{"to": "1 O", "distance_Å": 1.99, "stretching_constant_eV_per_Å2": 13.2}, {"to": "3 O", "distance_Å": 2.0, "stretching_constant_eV_per_Å2": 14.3}, {"to": "1 O", "distance_Å": 2.34, "stretching_constant_eV_per_Å2": 1.2}], "Zn's_neighbours_in_the_pure_crystal": [{"to": "1 O", "distance_Å": 1.97, "stretching_constant_eV_per_Å2": 5.5}, {"to": "3 O", "distance_Å": 2.0, "stretching_constant_eV_per_Å2": 4.9}, {"to": "1 O", "distance_Å": 2.52, "stretching_constant_eV_per_Å2": -0.7}], "principal_stiffnesses_against_moving_that_atom_alone_eV_per_Å2": {"Zr": [28.5, 29.0, 29.0], "Zn in the pure crystal": [10.4, 10.4, 11.0]}}, "HSE06": {"mean_conductivity_at_300_K_without_free_carriers_W_per_m_K": {"pure": 25.5, "1e17 per cm³": 25.5, "1e18 per cm³": 25.4, "1e19 per cm³": 25.1, "1e20 per cm³": 22.6, "1e21 per cm³": 14.9}, "defects_per_cm3_that_lower_it_by": {"a tenth": 8.5e+19, "half": "over 1e21"}, "with_1e20_defects_per_cm3": {"fall_at_300_K_percent": 11, "added_thermal_resistivity_at_300_K_m_K_per_kW": 5.0, "conductivity_at_300_K_with_part_of_the_scattering_W_per_m_K": {"the change of mass alone": 24.7, "the change of the bonds alone": 22.9}, "other_conductivities_W_per_m_K": {"across c, at 300 K": {"pure": 28.7, "with_defects": 25.1}, "along c, at 300 K": {"pure": 19.1, "with_defects": 17.5}, "at 200 K": {"pure": 44.8, "with_defects": 37.1}, "at 400 K": {"pure": 17.8, "with_defects": 16.3}, "at 600 K": {"pure": 11.0, "with_defects": 10.4}, "with boundaries that limit free paths to 20 nm, at 300 K": {"pure": 5.88, "with_defects": 5.3}, "with boundaries that limit free paths to 100 nm, at 300 K": {"pure": 10.7, "with_defects": 9.2}, "with boundaries that limit free paths to 1000 nm, at 300 K": {"pure": 17.4, "with_defects": 14.9}}, "below_which_half_of_the_heat_is_carried_by_relaxation_times_at_300_K": {"frequency_THz": {"pure": 1.7}, "free_path_nm": {"pure": 180}}, "mean_scattering_rates_of_phonons_at_300_K_per_ns": {"0.5 THz": {"by_the_defects": 0.012, "by_their_mass_alone": 0.00079, "by_their_bonds_alone": 0.011, "in_the_pure_crystal": 1.7}, "1 THz": {"by_the_defects": 0.21, "by_their_mass_alone": 0.014, "by_their_bonds_alone": 0.19, "in_the_pure_crystal": 8.2}, "1.5 THz": {"by_the_defects": 1.5, "by_their_mass_alone": 0.093, "by_their_bonds_alone": 1.3, "in_the_pure_crystal": 20}, "2 THz": {"by_the_defects": 7.5, "by_their_mass_alone": 0.41, "by_their_bonds_alone": 6.8, "in_the_pure_crystal": 35}, "3 THz": {"by_the_defects": 49, "by_their_mass_alone": 5.2, "by_their_bonds_alone": 45, "in_the_pure_crystal": 120}, "4 THz": {"by_the_defects": 30, "by_their_mass_alone": 17, "by_their_bonds_alone": 29, "in_the_pure_crystal": 170}}}, "lowest_resonance": {"frequency_THz": 5.5}, "the_guest's_neighbours": [{"to": "3 O", "distance_Å": 1.98, "stretching_constant_eV_per_Å2": 14.7}, {"to": "1 O", "distance_Å": 2.0, "stretching_constant_eV_per_Å2": 12.5}, {"to": "1 O", "distance_Å": 2.33, "stretching_constant_eV_per_Å2": 0.9}], "Zn's_neighbours_in_the_pure_crystal": [{"to": "1 O", "distance_Å": 1.98, "stretching_constant_eV_per_Å2": 5.2}, {"to": "3 O", "distance_Å": 2.0, "stretching_constant_eV_per_Å2": 4.9}, {"to": "1 O", "distance_Å": 2.54, "stretching_constant_eV_per_Å2": -0.8}], "principal_stiffnesses_against_moving_that_atom_alone_eV_per_Å2": {"Zr": [28.3, 30.6, 30.6], "Zn in the pure crystal": [10.7, 10.7, 10.9]}}, "PBEsol": {"mean_conductivity_at_300_K_without_free_carriers_W_per_m_K": {"pure": 23.3, "1e17 per cm³": 23.3, "1e18 per cm³": 23.3, "1e19 per cm³": 23.0, "1e20 per cm³": 20.8, "1e21 per cm³": 13.7}, "defects_per_cm3_that_lower_it_by": {"a tenth": 9.1e+19, "half": "over 1e21"}, "with_1e20_defects_per_cm3": {"fall_at_300_K_percent": 11, "added_thermal_resistivity_at_300_K_m_K_per_kW": 5.1, "conductivity_at_300_K_with_part_of_the_scattering_W_per_m_K": {"the change of mass alone": 22.6, "the change of the bonds alone": 21.1}, "other_conductivities_W_per_m_K": {"across c, at 300 K": {"pure": 26.2, "with_defects": 23.2}, "along c, at 300 K": {"pure": 17.5, "with_defects": 16.1}, "at 200 K": {"pure": 41.0, "with_defects": 34.3}, "at 400 K": {"pure": 16.3, "with_defects": 15.0}, "at 600 K": {"pure": 10.2, "with_defects": 9.66}, "with boundaries that limit free paths to 20 nm, at 300 K": {"pure": 5.48, "with_defects": 4.97}, "with boundaries that limit free paths to 100 nm, at 300 K": {"pure": 9.81, "with_defects": 8.57}, "with boundaries that limit free paths to 1000 nm, at 300 K": {"pure": 16.0, "with_defects": 13.9}}, "below_which_half_of_the_heat_is_carried_by_relaxation_times_at_300_K": {"frequency_THz": {"pure": 1.6}, "free_path_nm": {"pure": 190}}, "mean_scattering_rates_of_phonons_at_300_K_per_ns": {"0.5 THz": {"by_the_defects": 0.016, "by_their_mass_alone": 0.00093, "by_their_bonds_alone": 0.014, "in_the_pure_crystal": 1.9}, "1 THz": {"by_the_defects": 0.28, "by_their_mass_alone": 0.017, "by_their_bonds_alone": 0.24, "in_the_pure_crystal": 8.4}, "1.5 THz": {"by_the_defects": 1.9, "by_their_mass_alone": 0.12, "by_their_bonds_alone": 1.6, "in_the_pure_crystal": 22}, "2 THz": {"by_the_defects": 9.7, "by_their_mass_alone": 0.62, "by_their_bonds_alone": 8.4, "in_the_pure_crystal": 40}, "3 THz": {"by_the_defects": 35, "by_their_mass_alone": 9.7, "by_their_bonds_alone": 28, "in_the_pure_crystal": 120}, "4 THz": {"by_the_defects": 32, "by_their_mass_alone": 17, "by_their_bonds_alone": 34, "in_the_pure_crystal": 190}}}, "lowest_resonance": {"frequency_THz": 2.5}, "the_guest's_neighbours": [{"to": "3 O", "distance_Å": 1.99, "stretching_constant_eV_per_Å2": 13.9}, {"to": "1 O", "distance_Å": 1.99, "stretching_constant_eV_per_Å2": 12.6}, {"to": "1 O", "distance_Å": 2.33, "stretching_constant_eV_per_Å2": 1.3}], "Zn's_neighbours_in_the_pure_crystal": [{"to": "1 O", "distance_Å": 1.97, "stretching_constant_eV_per_Å2": 5.4}, {"to": "3 O", "distance_Å": 2.0, "stretching_constant_eV_per_Å2": 4.7}, {"to": "1 O", "distance_Å": 2.52, "stretching_constant_eV_per_Å2": -0.7}], "principal_stiffnesses_against_moving_that_atom_alone_eV_per_Å2": {"Zr": [27.4, 27.9, 28.0], "Zn in the pure crystal": [10.0, 10.0, 10.5]}}}, "agreement": "At 300 K, 1e20 of these defects per cm³ lower the mean conductivity by 11% in r²SCAN, 11% in HSE06 and 11% in PBEsol. So the methods agree closely on the added resistivity, whose largest value is 1.03 times the smallest. Beside that of the Zn that it replaces, the guest's mean stiffness is 172% higher in r²SCAN, 177% higher in HSE06 and 173% higher in PBEsol. In every method the change of the bonds alone scatters more than that of mass. The lowest resonance is at 5.3 THz in r²SCAN, 5.5 THz in HSE06 and 2.5 THz in PBEsol.", "structure": {"host": {"cell_in_Å": {"r²SCAN": {"a": 3.317, "c": 25.809}, "HSE06": {"a": 3.313, "c": 25.837}, "PBEsol": {"a": 3.317, "c": 25.791}}, "sites_in_r²SCAN": [["Zn", "3a", 0.0, 0.0, -0.0004], ["In", "3a", 0.0, 0.0, 0.2153], ["Ga", "3a", 0.0, 0.0, 0.4313], ["O", "3a", 0.0, 0.0, 0.0973], ["O", "3a", 0.0, 0.0, 0.3548], ["O", "3a", 0.0, 0.0, 0.507], ["O", "3a", 0.0, 0.0, 0.9232]], "starting_structure": "a calculated one from the Materials Project"}, "the_guest's_place_in_r²SCAN_as_fractions_of_the_cell": [0.0, 0.0, 0.001], "nearby_atoms_in_r²SCAN_in_Å_from_the_guest_with_x_along_a_and_y_in_the_plane_of_a_and_b": [["Zr", 0.0, 0.0, 0.0], ["O", 0.0, 0.0, -1.99], ["O", -1.68, -0.97, 0.48], ["O", 0.0, 1.94, 0.48], ["O", 1.68, -0.97, 0.48], ["O", 0.0, 0.0, 2.34], ["Ga", -1.69, -0.98, 2.6], ["Ga", 0.0, 1.95, 2.6], ["Ga", 1.69, -0.98, 2.6], ["Zn", 1.7, -2.97, -0.06], ["Zn", 1.73, 2.95, -0.06], ["Zn", -1.73, 2.95, -0.06], ["Zn", 3.42, 0.02, -0.06], ["Zn", -3.42, 0.02, -0.06], ["Zn", -1.7, -2.97, -0.06]]}, "notes": {"on all the methods": ["These values are for this defect alone, spread at random, with no clusters or precipitates. The higher concentrations may be far more than the crystal can dissolve.", "A charged defect comes with free carriers or with other defects that balance its charge, and their own scattering is left out, as is any heat that carriers conduct. For a shallow dopant, the free carriers can scatter more than the dopant does.", "The charge's pull on the ions is included only within the supercell. In 16 tests in r²SCAN, carrying it on to 11 Å by Coulomb's law typically raised the added resistivity by about 10% (from −4 to +21%), so it's probably a little low here, unless other charges screen that pull. The rates at the lowest frequencies typically rose by half, and at most nearly threefold, while some others fell. In 56 more tests it moved the lowest resonance by over 10% in about a tenth, and at most by a factor of two.", "In r²SCAN the defect has less symmetry in the small supercell than in the large one. So where HSE06 and PBEsol split neighbours or stiffnesses that are alike in r²SCAN, that's probably their small supercell's doing.", "Spin–orbit coupling is left out.", "In r²SCAN, the added resistivity at 1e20 per cm³ changes by 0.14% without the finest mesh of wavevectors, by relaxation times, and by 4% if the second neighbours' own force constants come from the strain alone.", "The real material's atoms are disordered, which scatters phonons strongly. This ordered model conducts much better, so a defect lowers its conductivity by a larger share.", "The pure crystal's own force constants and scattering rates were calculated once beforehand, in 1,491 core-hours, which the runs below leave out.", "VASP prints its BRMIX warning once in a charged cell's first, rough run, since that starts from neutral atoms' density. That one is harmless."]}, "run_times": ["r²SCAN relaxation in VASP (63 atoms): 707 s on 16 vCPUs (AMD EPYC).", "r²SCAN force constants in VASP, 2 runs (63 atoms): 2,077 to 2,166 s each on 16 vCPUs (Intel Xeon).", "the change in the force constants, and the supercell's stability, 4 runs: 1 to 3 s each on 4 vCPUs (AMD EPYC, Intel Xeon).", "r²SCAN relaxation in VASP, 2 runs (175 atoms): 1,001 to 1,899 s each on 32 vCPUs (AMD EPYC, Intel Xeon).", "r²SCAN force constants in VASP, 4 runs (175 atoms): 1,685 to 4,902 s each on 32 vCPUs (AMD EPYC, Intel Xeon).", "the T-matrix, and the Boltzmann equation in phono3py, 3 runs: 216 to 222 s each on 16 vCPUs (AMD EPYC).", "the scattering's phase shifts, for any resonances, 3 runs: 80 to 99 s each on 16 vCPUs (AMD EPYC, Intel Xeon).", "HSE06 relaxation in VASP (63 atoms): 1,332 s on 16 vCPUs (AMD EPYC).", "HSE06 force constants in VASP, 5 runs (63 atoms): 2,158 to 2,514 s each on 16 vCPUs (Intel Xeon).", "PBEsol relaxation in VASP (63 atoms): 244 s on 16 vCPUs (AMD EPYC).", "PBEsol force constants in VASP (63 atoms): 1,608 s on 16 vCPUs (AMD EPYC)."]}